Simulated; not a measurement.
{"formula": "LiMgP", "space_group": "F-43m", "property": "spin–orbit splittings at the band edges", "method": {"name": "r²SCAN with spin–orbit coupling", "program": "dft", "known_error": "In our tests on 11 semiconductors with no atom heavier than tellurium, r²SCAN's split-off energies were typically 5% under the measured ones (in Carrier and Wei, arXiv:cond-mat/0403409), while its gaps are usually too narrow, and its spin splittings have had only one test against measurement (Sakano et al., arXiv:1205.3005)."}, "notes": ["The bands, and so the gap, were made self-consistent with spin–orbit coupling, with no atom moved.", "The remaining notes are on the crystal's structure and ground state.", "The gap in r²SCAN is typically 20 to 30% too narrow, by our tests."], "caution": "The crystal's structure or ground state is in some doubt; see the notes after the results.", "structure": {"cell": {"a": 5.988}, "sites": [["Li", "4a", 0, 0, 0], ["Mg", "4b", 0.5, 0.5, 0.5], ["P", "4c", 0.25, 0.25, 0.25]], "relaxed_in": "r²SCAN", "starting_structure": "a calculated one from the Materials Project"}, "values": {"r²SCAN_gap_without_the_coupling_eV": 1.9, "r²SCAN_gap_with_the_coupling_eV": 1.89, "valence_top_at": "Γ", "conduction_bottom_at": "X", "valence_split_off_energy_eV": 0.052, "valence_spin_splitting_meV": 0, "conduction_spin_splitting_meV": 0, "conduction_spin_splitting_coefficient_α_eV_Å": "under 0.05"}, "measured": ["Measured: band gap 2.43 eV (optical).", "Measured: optical gap 2.43 eV (taken as a direct gap, at an unstated temperature)."], "ground_state": {"method": "r²SCAN", "program": "dft", "energy_above_hull_meV_per_atom": 0, "magnetic_order": "none"}, "notes_on_the_results": {"notes": ["Without the coupling, the valence edge at Γ is a threefold level. With it, the edge there is fourfold, counting spins, and a twofold level lies 52 meV lower, which is the split-off energy.", "Without the coupling, the conduction edge isn't a threefold level that lies clear of the other bands, so it gets no split-off energy.", "Spins at the valence edge: the band's two branches lie within 1 meV of each other. At Γ the level is fourfold, or nearly, so no one linear coefficient describes it.", "Spins at the conduction edge: the band's two branches lie within 1 meV of each other. Near X they have no splitting that is linear in k, or one with a coefficient under 0.05 eV Å.", "The remaining notes are on the crystal's structure and ground state.", "Learned potentials relaxed some other structures of this formula and put them higher, and DFT didn't calculate them, so one may still be lower."]}, "run_times": {"this_property": ["r²SCAN+SOC single point with band energies (3 atoms, 6×6×6 k-mesh, with a search for the band edges over many further k-points): 4 s on 4 vCPUs (AMD EPYC)."]}}